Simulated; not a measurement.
{"formula": "In4AsSe3", "space_group": "I4/mmm", "property": "relaxed structure and formation energy", "method": {"name": "r²SCAN+rVV10", "program": "dft", "known_error": "On compounds with a large volume per atom in our tests, it missed measured formation enthalpies by 0.06 eV per atom and volumes by 1.7% on average. Its competing phases and elements may have used any of our builds. Put on one zero, their energies agreed within 0.13 meV per atom in nine of ten, but about one magnetic run in fifty ended in another state."}, "notes": ["A learned potential took the relaxation's first steps, and DFT finished it. No distortion of lower symmetry was looked for, except any that an order of spins or orbitals brings, so the crystal may be unstable against one.", "The hull is built from a list of measured and predicted phases of these elements, in the same method. Most of those were relaxed by a learned potential and then loosely by DFT, which in a few left the potential's cell as it was.", "The states at the Fermi level are averaged over about 0.1 eV.", "A label such as In1 counts that element's sites, in the structure's order.", "The formation energy is relative to fcc In, grey As and trigonal Se.", "Our list of phases has no other structure of this formula, so none was compared."], "values": {"formation_energy_eV_per_atom": -0.501, "energy_above_hull_meV_per_atom": 80, "cohesive_energy_eV_per_atom": 3.22, "band_gap_eV": 0.0, "states_at_fermi_level_per_eV_per_atom": 0.33, "unenhanced_sommerfeld_coefficient_mJ_per_K2_per_mol_of_atoms": 0.78, "density_g_per_cm3": 6.66, "volume_Å3_per_atom": 24.02, "magnetic_order": "none", "dimensions_of_bonding": 3, "is_polar": false, "nearest_neighbours_Å": {"In–As": 2.82, "In–Se": 2.88}, "neighbours": {"In1": "2 As at 2.88 Å and 4 Se (2 at 2.88 and 2 at 2.89 Å) [InAs₂Se₄ octahedron]", "In2": "1 As at 2.82 Å and 5 Se (4 at 2.88 and 1 at 2.97 Å) [InAsSe₅ octahedron]", "As": "6 In (2 at 2.82 and 4 at 2.88 Å)", "Se1": "6 In (4 at 2.88 and 2 at 2.97 Å)", "Se2": "6 In (4 at 2.88 and 2 at 2.89 Å)"}, "lowest_mixture_of_other_formulas": [{"formula": "InSe", "space_group": "R3m", "share_of_atoms": 0.75, "formation_energy_eV_per_atom": -0.654, "structure_is_from": "the Materials Project"}, {"formula": "InAs", "space_group": "F-43m", "share_of_atoms": 0.25, "formation_energy_eV_per_atom": -0.36, "structure_is_from": "the Materials Project"}], "energy_above_that_mixture_meV_per_atom": 80}, "structure": {"cell": {"a": 5.763, "c": 11.574}, "sites": [["In", "4c", 0, 0.5, 0], ["In", "4e", 0, 0, 0.2434], ["As", "2a", 0, 0, 0], ["Se", "2b", 0, 0, 0.5], ["Se", "4d", 0, 0.5, 0.25]], "relaxed_in": "r²SCAN+rVV10", "before_relaxation": {"source": "a calculated one from the Alexandria database", "space_group": "I4/mmm", "cell": {"a": 5.862, "c": 11.708}, "sites": [["In", "4c", 0, 0.5, 0], ["In", "4e", 0, 0, 0.2443], ["As", "2a", 0, 0, 0], ["Se", "2b", 0, 0, 0.5], ["Se", "4d", 0, 0.5, 0.25]]}}, "notes_on_the_results": {"notes": ["Through its 2 As and 4 Se, In1 shares edges with 12 In, and corners with 6 In (In–Se/As–In 180°). Through its 1 As and 5 Se, In2 shares edges with 12 In, and corners with 6 In (In–As/Se–In 177 to 180°).", "No moments survive from a start with parallel spins."]}, "run_times": {"relaxation_and_ground_state": ["The learned potential PET-MAD, first guess at the structure, which DFT may not use (8 atoms): 11 s on 4 vCPUs (AMD EPYC).", "r²SCAN+rVV10 single point, 4 runs (8 atoms): from 7 s (200 k-points, light settings) to 21 s (200 k-points, spin-polarised, light settings) on 4 vCPUs, summing to 55 s.", "r²SCAN+rVV10 relaxation, 2 runs (8 atoms, 5 steps): 13 s (200 k-points) and 24 s (432 k-points) on 4 vCPUs.", "r²SCAN+rVV10 single point with band energies (8 atoms, 245 k-points, bands at 105 k-points): 29 s on 4 vCPUs (Intel Xeon Platinum 8488C).", "Together these used 8.8 vCPU-minutes."]}}